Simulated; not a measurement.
{"formula": "Li4Zn2F9", "space_group": "P-3c1", "property": "band gap", "method": {"name": "HSE06, without phonons or spin–orbit coupling", "program": "The DFT code, with its own PAW data", "known_error": "We have no test on such magnets, and in our tests on 44 magnetic insulators of 3d metals HSE06 missed the measured gap by 0.7 eV on average."}, "notes": ["The remaining notes are on the crystal's structure and ground state.", "Without a U, r²SCAN can turn an insulating oxide or halide with moments into a metal.", "r²SCAN can give a metal moments that are too large, or that the real one lacks, and can choose the wrong order."], "structure": {"cell": {"a": 4.999, "c": 13.636}, "sites": [["Li", "4d", "1/3", "2/3", 0.0159], ["Li", "4d", "1/3", "2/3", 0.3166], ["Zn", "4c", 0, 0, 0.1447], ["F", "6f", 0.2988, 0, 0.25], ["F", "12g", 0.0236, 0.3567, 0.9162]], "relaxed_in": "r²SCAN", "starting_structure": "a calculated one from the Alexandria database"}, "values": {"band_gap_eV": 0.3, "gap_type": null, "least_direct_gap_eV": null, "sizes_of_the_largest_moments_within_atomic_spheres_μB": {"Zn": 0.14, "F": 0.11}}, "ground_state": {"method": "r²SCAN", "program": "dft", "energy_above_hull_meV_per_atom": 29, "band_gap_eV": 0.0, "magnetic_order": "ferromagnetic", "kind_of_order_is_decided_in_this_method": false}, "notes_on_the_results": {"notes": ["By itself the majority spin has a gap of 8.86 eV, and the minority spin one of 0.30.", "The band edges were sought over the whole zone, but the least direct gap wasn't.", "HSE06's state is the lowest that the DFT code found in a search among other orbitals, spin states and valences, in the ground state's cell and magnetic order.", "It lies 6.9 meV per atom below the state that HSE06 reaches without a search, which has no gap.", "Its orbitals appear to be complex ones, which carry currents even without spin–orbit coupling, since the DFT code gave up the symmetry between k and −k for them.", "Exact exchange can favour those in a structure that is held symmetric, whereas a distortion might favour real orbitals, with another gap.", "The search can miss a lower state, and doesn't try orders of the charges or orbitals that need a larger cell.", "The gap is from a k-mesh of 72 points, and changes by under 1% on one of 192.", "The remaining notes are on the crystal's structure and ground state.", "The ground state's Fermi level lies about 0.2 eV below a gap of about 6.8 eV, with 2 holes between them for every 30 atoms."]}, "run_times": {"this_property": ["HSE06 single point (30 atoms, 72 k-points, spin-polarised): 87 s on 16 vCPUs (Intel Xeon).", "HSE06 search for a lower state of the electrons (30 atoms, 72 k-points, spin-polarised): 63 min on 16 vCPUs (Intel Xeon).", "HSE06 single point with a search for the band edges (30 atoms, 72 k-points, spin-polarised): 11 min on 16 vCPUs (Intel Xeon).", "HSE06 single point with a search for the band edges, on a denser k-mesh (30 atoms, 192 k-points, spin-polarised): 14 min on 16 vCPUs (Intel Xeon).", "Together these used 24 vCPU-hours."]}}